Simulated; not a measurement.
{"formula": "Y2ZnAl3", "space_group": "P6_3/mmc", "property": "relaxed structure and formation energy", "method": {"name": "r²SCAN", "program": "dft", "known_error": "On alloys and other crystals with few anions or none in our tests, it missed measured formation enthalpies by 0.05 eV per atom and volumes by 1.5% on average. Its competing phases and elements may have used any of our builds. Put on one zero, their energies agreed within 0.13 meV per atom in nine of ten, but about one magnetic run in fifty ended in another state."}, "notes": ["A learned potential took the relaxation's first steps, and DFT finished it. No distortion of lower symmetry was looked for, except any that an order of spins or orbitals brings, so the crystal may be unstable against one.", "The hull is built from a list of measured and predicted phases of these elements, in the same method. Most of those were relaxed by a learned potential and then loosely by DFT, which in a few left the potential's cell as it was.", "In our tests the cohesive energies of 22 transition metals missed by 0.4 eV per atom on average, and a compound carries its elements' errors in proportion.", "The states at the Fermi level are averaged over about 0.1 eV.", "The formation energy is relative to hcp Y (ferromagnetic in r²SCAN, unlike the real metal; the moments lower that metal by about 40 meV per Y atom), hcp Zn and fcc Al."], "structure": {"cell": {"a": 5.553, "c": 8.918}, "sites": [["Y", "4f", "1/3", "2/3", 0.0697], ["Zn", "2a", 0, 0, 0], ["Al", "6h", 0.8301, 0.6602, 0.25]], "relaxed_in": "r²SCAN", "before_relaxation": {"source": "a calculated one from the Alexandria database", "space_group": "P6_3/mmc", "cell": {"a": 5.562, "c": 9.025}, "sites": [["Y", "4f", "1/3", "2/3", 0.0709], ["Zn", "2a", 0, 0, 0], ["Al", "6h", 0.8303, 0.6606, 0.25]]}}, "values": {"formation_energy_eV_per_atom": -0.511, "energy_above_hull_meV_per_atom": 39, "cohesive_energy_eV_per_atom": 3.93, "band_gap_eV": 0.0, "states_at_fermi_level_per_eV_per_atom": 0.72, "unenhanced_sommerfeld_coefficient_mJ_per_K2_per_mol_of_atoms": 1.69, "density_g_per_cm3": 4.52, "volume_Å3_per_atom": 19.85, "magnetic_order": "none", "dimensions_of_bonding": 3, "is_polar": false, "nearest_neighbours_Å": {"Al–Al": 2.72, "Zn–Al": 2.76, "Y–Al": 3.21}, "neighbours": {"Y": "9 Al (6 at 3.21 and 3 at 3.26 Å), 4 Y (1 at 3.22 and 3 at 3.44 Å) and 3 Zn at 3.27 Å", "Zn": "6 Al at 2.76 Å and 6 Y at 3.27 Å [icosahedron]", "Al": "4 Al (2 at 2.72 and 2 at 2.83 Å), 2 Zn at 2.76 Å and 6 Y (4 at 3.21 and 2 at 3.26 Å) [icosahedron]"}, "lowest_mixture_of_other_formulas": [{"formula": "YAl2", "space_group": "Fd-3m", "share_of_atoms": 0.667, "formation_energy_eV_per_atom": -0.581, "structure_is_from": "the Materials Project"}, {"formula": "Y2Zn3Al", "space_group": "Cm", "share_of_atoms": 0.333, "formation_energy_eV_per_atom": -0.487, "structure_is_by_analogy": true}], "energy_above_that_mixture_meV_per_atom": 39}, "notes_on_the_results": {"notes": ["Another structure of this formula, one from Alexandria in space group Fmmm, lies 25 meV per atom below the crystal. That structure has a formation energy of −0.535 eV per atom and 20.8 Å³ per atom, and is listed with 12 atoms in its primitive cell. On its own mesh of k-points, that structure's gap is zero in r²SCAN.", "No lower state came from starting with parallel or opposed spins. The first, coarse run had moments, which died in the relaxation."]}, "run_times": {"relaxation_and_ground_state": ["The learned potential PET-MAD, first guess at the structure, which DFT may not use (12 atoms): 13 s on 4 vCPUs (AMD EPYC).", "r²SCAN single point, 10 runs (12 atoms): from 7 s to 17 s (both of those: 196 k-points, spin-polarised, light settings) on 4 vCPUs, summing to 1.8 min.", "r²SCAN single point, 2 runs (24 atoms, 96 k-points, spin-polarised, light settings): 20 to 22 s each on 16 vCPUs (AMD EPYC).", "r²SCAN relaxation, 3 runs (12 atoms): from 10 s (486 k-points, 4 steps) to 13 s (196 k-points, spin-polarised, 6 steps) on 16 vCPUs (AMD EPYC), summing to 35 s.", "r²SCAN single point with band energies (12 atoms, 245 k-points, bands at 95 k-points): 9 s on 16 vCPUs (AMD EPYC).", "Together these used 31 vCPU-minutes."]}}